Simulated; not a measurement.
{"formula": "La2Pt4Al3Ge", "space_group": "P-4m2", "property": "Bader charges", "method": {"name": "r²SCAN, with Bader's analysis of the density", "program": "our DFT code", "known_error": "In our tests on over 100 crystals, our DFT code's and VASP's mean charges of an element differed by 0.01 e in the median, and by about 0.3 e at most, in perchlorates, where our DFT code's match a calculation with all the electrons."}, "notes": ["Sites are numbered by element in the order of the structure's list, and are given only where an element's atoms differ by 0.05 e or more.", "A Bader charge is not an oxidation state: in a salt it's usually smaller, and in an alloy it also counts how the atoms share the space.", "Our own script averages the atoms' charges, and gives any maximum of the density on a bond between two like atoms of a non-metal or metalloid to those atoms.", "Electrons between the atoms, as in an electride, count as an atom's unless the density has a maximum there.", "The values leave out spin–orbit coupling."], "structure": {"cell": {"a": 4.379, "c": 10.155}, "sites": [["La", "2g", 0, 0.5, 0.2538], ["Pt", "1a", 0, 0, 0], ["Pt", "1b", 0.5, 0.5, 0], ["Pt", "2g", 0, 0.5, 0.6296], ["Al", "1c", 0.5, 0.5, 0.5], ["Al", "2g", 0, 0.5, 0.8765], ["Ge", "1d", 0, 0, 0.5]], "relaxed_in": "r²SCAN", "starting_structure": "a calculated one from the Alexandria database"}, "values": {"mean_charges_e": {"La": 1.64, "Pt": -2.23, "Al": 1.83, "Ge": 0.13}, "charges_of_unlike_sites_e": {"Pt1": -1.98, "Pt2": -2.0, "Pt3": -2.47, "Al1": 1.76, "Al2": 1.87}, "mean_basin_volumes_Å3": {"La": 21.0, "Pt": 28.7, "Al": 7.2, "Ge": 16.2}}, "ground_state": {"method": "r²SCAN", "program": "our DFT code", "energy_above_hull_meV_per_atom": 24, "magnetic_order": "none"}, "run_times": {"this_property": ["Our DFT code, r²SCAN single point with Bader charges (10 atoms, 432 k-points): 38 s on 4 vCPUs (AMD EPYC)."]}}